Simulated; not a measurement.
{"formula": "Sr3WO6", "space_group": "R-3", "property": "point defect", "of": {"defect": "interstitial O"}, "method": {"name": "r²SCAN supercell at one k-point, searched from several starting structures in PBEsol, corrected for its size, and set against HSE06's band edges", "program": "VASP 6.6.1, with our DFT code for the band edges and the permittivity, and pydefect 0.10.1 for the correction"}, "notes": ["Charges from +2 to −2 were calculated, in a supercell of 60 atoms whose images lie 9.8 Å apart. There, at one mean-value k-point, away from Γ, VASP relaxed 16 defect structures with PBEsol, and then, with r²SCAN, the best at each charge that the defect held. A relaxation stops, often at its first step in the second functional, once it is predicted to gain under 4 meV more in the first or 8 meV in the second, and that gain is counted. One that runs out of steps may have up to 50 meV left. The size correction (after Kumagai and Oba) uses a static permittivity of 11.9 to 13.5 by axis.", "The remaining notes are on the crystal's structure and ground state.", "In a wide-gap oxide of Ti, V, Nb, Ta, Mo or W, the gap in r²SCAN is typically 0 to 15% below the measured edge of absorption, by our tests."], "caution": "Some of these results are doubtful; see the notes after them.", "values": {"host_band_gap_eV": 4.73, "stable_charges": [2, 1, 0, -2], "transition_levels": [{"charges": "+2/+1", "above_valence_band_eV": 0.57, "below_conduction_band_eV": 4.16}, {"charges": "+1/0", "above_valence_band_eV": 1.35, "below_conduction_band_eV": 3.38}, {"charges": "0/-2", "above_valence_band_eV": 2.67, "below_conduction_band_eV": 2.07}], "formation_energy_with_fermi_level_at_valence_band_top_eV": {"+2": -0.22, "+1": 0.35, "0": 1.7, "-1": 4.49, "-2": 7.03}, "formation_energy_with_fermi_level_in_mid_gap_eV": 1.7, "growth_for_these_energies": {"favours_the_defect": "most", "chemical_potentials_from_elements_at_0_K_eV": {"O": -1.1}, "in_equilibrium_with": ["O₂ gas at 1000 K and 1 bar"]}, "opposite_growth": {"chemical_potentials_from_elements_at_0_K_eV": {"O": -3.95}, "in_equilibrium_with": ["elemental W", "solid SrO from the Materials Project"], "adds_to_formation_energy_eV": 2.85}, "unpaired_electrons": {"+2": 0, "+1": 1, "0": 0, "-2": 0}, "capture_of_a_carrier": {"charge_before": -2, "captures": "hole", "zero_phonon_line_eV": 2.54, "relaxation_energy_eV": 1.02, "mean_phonon_energy_meV": 42, "huang_rhys_factor": 24.4, "classical_barrier_to_nonradiative_capture_eV": 0.56, "emission_peak_if_radiative_eV": 1.52, "emission_width_at_300_K_eV": 0.6}}, "structure": {"cell": {"a": 9.828, "c": 11.479}, "sites": [["Sr", "18f", 0.0403, 0.2696, 0.2061], ["W", "3a", 0, 0, 0], ["W", "3b", 0, 0, 0.5], ["O", "18f", 0.0256, 0.1707, 0.9013], ["O", "18f", 0.0259, 0.1764, 0.4071]], "relaxed_in": "r²SCAN", "starting_structure": "a calculated one from the Alexandria database"}, "ground_state": {"method": "r²SCAN", "program": "our DFT code", "energy_above_hull_meV_per_atom": 22, "magnetic_order": "none"}, "notes_on_the_results": {"notes": ["Aligned by the mean electrostatic potential, HSE06's valence-band top lies 0.72 eV below r²SCAN's, and its conduction-band bottom 0.42 eV above r²SCAN's, whose gap is 3.59 eV with the supercell's settings. These values leave out spin–orbit coupling, which narrows the ground state's gap by 0.06 eV. Unless it is said below, a deep level stays put while those edges move, so its depth changes by that edge's shift.", "The level (0/−2) takes more than one electron at once (negative U), and there the charge −1 lies 0.12 eV higher.", "At a charge of −2, it has 4 Sr at 2.29 to 2.36 Å and 3 O at 2.68 to 2.77 Å. At a charge of 0, it has 1 O at 1.48 Å. At a charge of +1, with one unpaired electron and 85% of the atoms' spin on two O, it has 1 O at 1.37 Å. At a charge of +2, it has 2 O at 1.46 to 1.52 Å.", "From its element at 0 K, whatever else that would form, it costs 1.10 eV less.", "At a charge of −2 the defect can capture a hole from the valence-band top, which frees 2.54 eV. The atoms then move, by 4.4 amu^½ Å in mass-weighted distance, and give 1.02 eV to phonons, so the emission peaks at 1.52 eV. Of that relaxation, 0.34 eV is the correction for the cell's size, mostly for the ions' polarisation beyond it. The motion and its forces are only those within the cell. By the forces that set off that motion, the phonons' mean energy is 42 meV, and so the Huang–Rhys factor is 24. That makes the band 0.49 eV wide at half its height in the cold, and 0.60 eV at 300 K. The two states' parabolas cross 0.56 eV up, which is the classical barrier to capture without light. Any error in HSE06's gap passes into these energies. This capture is at the level (−1/−2), 2.54 eV above the valence-band top and 2.19 eV below the conduction-band bottom. That isn't among the levels above, since the state at a charge of −1 misses being stable by 0.12 eV where it comes nearest. In that state, with one unpaired electron and 75% of the atoms' spin on one O, it has 6 O at 2.40 to 2.91 Å and 4 Sr at 2.43 to 2.50 Å. Stiff modes rule the phonons' mean energy, so the Huang–Rhys factor is a lower bound. The hole is taken from its band's edge, though by this method it first traps itself in this crystal, by 0.86 eV, which would lower the zero-phonon line by as much. In our tests in GaN, this method's emission peaks were 0.15 to 0.9 eV too low.", "O₂ is taken as no richer than at 1000 K and 1 bar, and all else is at 0 K. With the Fermi level less than 0.11 eV above the valence-band top, or less than 1.22 eV below the conduction-band bottom, its energy is below zero, so it would form until it had pushed the Fermi level back.", "The level (+2/+1) lies inside r²SCAN's own valence band, and would leave the gap if it moved with that edge to HSE06's. By this method, the last hole at a charge of +2 is bound hardly more deeply, if at all, than one that traps itself in the perfect crystal, which gains 0.86 eV with its self-interaction avoided. So it may belong or pass to the host, and that charge may not be stable. Each charge's spin was chosen at a k-point that splits degenerate levels, and in PBEsol unless another came close there, so a higher one may be the true one. Only its likeliest places were calculated, so a lower one may have been missed. Only the nearest neighbours are listed, so longer bonds may be left out. In such a compound of W, HSE06's gap may be too wide as well as too narrow, and the levels' depths err with it. The edges' error also passes into the formation energies of charged states, and of those with a shallow or localised carrier.", "The remaining notes are on the crystal's structure and ground state.", "The crystal lies 22 meV per atom above another structure of this formula, one from the Materials Project in space group P1."], "on_the_method": {"known_error": "This sort of defect wasn't checked systematically, but donors' levels deeper than 0.1 eV were 0.4 eV from measured ones on average, and anion vacancies' 0.6 eV; formation energies were 0.5 eV off for Schottky and Frenkel pairs, nearly all in halides, and a like calculation of neutral oxygen vacancies was 0.8 eV off."}}, "run_times": {"this_property": ["Our DFT code, r²SCAN single point (20 atoms, 32 k-points): 9 s on 4 vCPUs (Intel Xeon).", "Our DFT code, HSE06 single point with band energies (20 atoms, 3×3×3 k-mesh, bands at 1 k-point): 35 s on 16 vCPUs (AMD EPYC).", "Our DFT code, r²SCAN single point with band energies (20 atoms, 54 k-points, bands at 4 k-points): 16 s on 4 vCPUs (Intel Xeon).", "Our DFT code, r²SCAN DFPT Γ-point phonons, permittivity and Born charges with their ground state (20 atoms, 32 k-points, further k-points of its own for the field's response): 34 s on 16 vCPUs (AMD EPYC).", "pydefect, finite-size charge corrections, 17 runs: 2 to 3 s each on 4 vCPUs (Intel Xeon), summing to 35 s.", "Its runs, timed or not, include those on the perfect crystal, and any on an element, but not those behind its hull of competing phases."]}}